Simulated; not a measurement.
{"formula": "Cs2SiH5F", "space_group": "I4mm", "property": "band gap", "method": {"name": "HSE06, without phonons or spin–orbit coupling, but for the values that name the coupling", "program": "dft", "known_error": "In our tests on 150 semiconductors to which it gave 1 to 4 eV, HSE06 missed the measured gap by 0.3 eV on average, and was up to about 1 eV too narrow in ionic ones."}, "notes": ["Coordinates of k are in the reciprocal axes of the conventional cell."], "values": {"band_gap_eV": 4.0, "gap_type": "indirect", "valence_top_at": "zone-boundary point k = (0, 0, 1)", "conduction_bottom_at": "Γ", "least_direct_gap_eV": 4.34, "least_direct_gap_at": "Γ", "band_gap_with_spin_orbit_eV": 4.0}, "structure": {"cell": {"a": 6.086, "c": 8.633}, "sites": [["Cs", "4b", 0, 0.5, 0], ["Si", "2a", 0, 0, 0.2408], ["H", "2a", 0, 0, 0.0573], ["H", "8c", 0.1847, 0.1847, 0.243], ["F", "2a", 0, 0, 0.4472]], "relaxed_in": "r²SCAN", "starting_structure": "a calculated one from the Alexandria database"}, "ground_state": {"method": "r²SCAN", "program": "dft", "energy_above_hull_meV_per_atom": 0, "band_gap_eV": 3.4, "magnetic_order": "none"}, "notes_on_the_results": {"notes": ["Spin–orbit coupling doesn't change the gap in r²SCAN on this structure, and so is taken not to change HSE06's."]}, "run_times": {"this_property": ["HSE06 single point with band energies (9 atoms, 3×3×3 k-mesh, bands at 4 k-points): 7 s on 16 vCPUs (AMD EPYC).", "r²SCAN+SOC single point with band energies (9 atoms, 75 k-points, with a search for the band edges over many further k-points): 9 s on 16 vCPUs (AMD EPYC).", "Together these used 4.3 vCPU-minutes.", "Of these, the runs added for a study of the band edges with spin–orbit coupling (methods run: r²SCAN+SOC) used 2.4 vCPU-minutes.", "A calculation may also rest on runs that weren't added for it."]}}